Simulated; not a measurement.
{"formula": "Sr2Pd3AuSb4", "space_group": "P-4m2", "property": "orbital make-up of the electronic states", "method": {"name": "r²SCAN, with Löwdin's projections of the states", "program": "our DFT code", "known_error": "In our tests on 61 crystals, our DFT code and VASP agreed within 0.05 eV on a centre and 1 point on a share nine times in ten, but another choice of orbitals often changes a share by 10 to 60% of itself, and typically moves a centre by 0.1 eV, or by 0.3 for an early metal's d and 0.7 for a metal's p."}, "notes": ["Our DFT code projects the states on free atoms' orbitals, made orthogonal by Löwdin's method, and our own script averages over energy, so counts and shares are approximate.", "A shell's centre is the mean energy of the middle 80% of its filled states, over all its element's atoms, and its marks are the means around their 10% and 90% points. Its count includes its share of the bonds, so a formally empty shell has one too.", "Energies are from the Fermi level, and states are counted down to −12 eV, or −17 for Sb 5s and Sb 5p. A shell may have gaps between its marks, so its centre is a mean and needn't be a level. Weight in a distant band can pull a mark far out, and the centre too.", "Densities of states are of both spins, and are converged to about 5%, except beside narrow peaks and in dips. Those at the Fermi level are averaged over about 0.1 eV, so beside a steep edge they take in its tail.", "The rest of the states lies in shells that aren't named, such as most elements' outer s, or in no orbital, as between the atoms. Most metals' empty p shells aren't projected on, so their neighbours' counts and shares take in part of that weight.", "The empty d shell of Sr is projected on for the shares, and not for the counts.", "The d shell of Sr is wide enough to take in part of the neighbours' states, so its weight at the Fermi level can be too high.", "These states are calculated without spin–orbit coupling, which would split Au 5d and Sb 5p."], "structure": {"cell": {"a": 4.698, "c": 10.849}, "sites": [["Sr", "2g", 0, 0.5, 0.2432], ["Pd", "1a", 0, 0, 0], ["Pd", "2g", 0, 0.5, 0.6239], ["Au", "1b", 0.5, 0.5, 0], ["Sb", "1c", 0.5, 0.5, 0.5], ["Sb", "1d", 0, 0, 0.5], ["Sb", "2g", 0, 0.5, 0.8665]], "relaxed_in": "r²SCAN", "starting_structure": "a calculated one from the Alexandria database"}, "values": {"filled_shells": {"Pd 4d": {"electrons_per_atom": 9.4, "centre_eV": -3.29, "lower_mark_eV": -4.9, "upper_mark_eV": -1.6}, "Au 5d": {"electrons_per_atom": 9.7, "centre_eV": -4.99, "lower_mark_eV": -5.8, "upper_mark_eV": -3.2}, "Sb 5s": {"electrons_per_atom": 1.7, "centre_eV": -9.63, "lower_mark_eV": -11.1, "upper_mark_eV": -3.1}, "Sb 5p": {"electrons_per_atom": 3.7, "centre_eV": -3.31, "lower_mark_eV": -5.8, "upper_mark_eV": -0.6}}, "states_at_the_fermi_level_per_eV_per_atom": 0.36, "mean_states_per_eV_per_atom_in_ranges_from_the_fermi_level": {"−1.5 to 0 eV": 0.52, "−0.3 to 0 eV": 0.38, "0 to 0.3 eV": 0.34, "0 to 1.5 eV": 0.3}, "shares_at_the_fermi_level_percent": {"Sb 5p": 49, "Pd 4d": 21, "Sr 4d": 14, "Sb 5s": 5, "Au 5d": 3, "the rest": 8}, "states_at_the_fermi_level_per_eV_per_atom_of_its_element": {"Sr 4d": 0.26, "Pd 4d": 0.25, "Au 5d": 0.12, "Sb 5s": 0.043, "Sb 5p": 0.44}}, "ground_state": {"method": "r²SCAN", "program": "our DFT code", "energy_above_hull_meV_per_atom": 31, "magnetic_order": "none"}, "notes_on_the_results": {"notes": ["Within 1.5 eV of the Fermi level the density of states, per eV and atom and averaged over about 0.1 eV, is highest (0.68) at the lower end of that range. Within 1.5 eV of the Fermi level it is lowest (0.18) at the upper end of that range."]}, "run_times": {"this_property": ["Our DFT code, r²SCAN single point with density of states, 2 runs (10 atoms, 256 k-points, 1,176-point k-mesh for the density of states): 30 to 41 s each on 16 vCPUs (AMD EPYC).", "Of these, the runs added for the analysis of the shells (methods run: r²SCAN) used 11 vCPU-minutes.", "Of these, the runs added for the analysis of the Fermi level (methods run: r²SCAN) used 8.0 vCPU-minutes.", "A calculation may also rest on runs that weren't added for it."]}}